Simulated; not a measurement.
{"formula": "LaYH2I4", "space_group": "P-6m2", "property": "refractive index and optical absorption", "method": {"name": "r²SCAN+rVV10 by independent particles, moved to HSE06's gap, without excitons, local fields, phonons or spin–orbit coupling", "program": "dft", "known_error": "In our tests on 54 crystals with direct gaps over 1.2 eV, it missed the refractive index measured below the gap by 3% on average, while Abbe numbers were about a quarter too high, and absorption near the edge was often only half the measured."}, "notes": ["Local fields would lower the index and the absorption most for light polarised perpendicular to its layers. In our tests on four layered semiconductors, that index less the one within the layers was 0.2 to 0.6 too high, so a large birefringence may be half the real one, and a small one many times too small or of the wrong sign. If p, d or f levels of I form a band edge, spin–orbit coupling mixes them, which can brighten a weak or forbidden transition, though not one that parity forbids, and can shrink the spread between polarisations. r²SCAN+rVV10 misplaces the f levels of La, so the transitions from or to them are unreliable.", "The onsets share the error of HSE06's gap. In our tests on 150 semiconductors to which it gave 1 to 4 eV, HSE06 missed the measured gap by 0.3 eV on average, and was up to about 1 eV too narrow in ionic ones.", "The remaining notes are on the crystal's structure and ground state.", "The gap of a halide in r²SCAN+rVV10 is typically 25 to 35% too narrow, by our tests."], "caution": "Some of these results are doubtful; see the notes after them.", "structure": {"cell": {"a": 4.101, "c": 15.509}, "sites": [["La", "1a", 0, 0, 0], ["Y", "1b", 0, 0, 0.5], ["H", "1c", "1/3", "2/3", 0], ["H", "1f", "2/3", "1/3", 0.5], ["I", "2h", "1/3", "2/3", 0.3662], ["I", "2i", "2/3", "1/3", 0.1435]], "relaxed_in": "r²SCAN+rVV10", "starting_structure": "a calculated one from the Open Quantum Materials Database"}, "values": {"refractive_index_at_long_wavelengths": 2.25, "electronic_permittivity": 5.06, "refractive_index_at_589_nm": 2.35, "refractive_index_at_589_nm_by_polarisation": {"across c": 2.35, "along c": 2.33}, "birefringence_at_long_wavelengths": 0.017, "birefringence_at_589_nm": 0.026, "abbe_number": 18, "onset_of_direct_absorption_at_1_per_μm_eV": 3.84, "onset_above_band_gap_eV": 0.25, "onset_of_direct_absorption_at_10_per_μm_eV": 4.33, "direct_absorption_at_589_nm_per_μm": 0, "efficiency_of_an_ideal_solar_cell_0.5_μm_thick_by_direct_absorption_percent": 0.3}, "ground_state": {"method": "r²SCAN+rVV10", "program": "dft", "energy_above_hull_meV_per_atom": 13, "magnetic_order": "none"}, "notes_on_the_results": {"notes": ["Every transition is moved up by 0.70 eV, which makes the least direct gap 3.69 eV, as in HSE06. The band gap in HSE06 is 3.59 eV, and without phonons nothing is absorbed between the two.", "The transition across r²SCAN+rVV10's least direct gap, at Γ, is forbidden or nearly so: its Kane energy 2|p|²/m is under 0.01 eV. The first transition at that point whose mean Kane energy is 1 eV or more lies 0.53 eV higher.", "Some polarisation reaches 1 per μm at 3.69 eV, and at 3.97 eV all of them do, a spread of 0.28 eV. By axis, it is first reached at 3.97 eV across c and 3.69 eV along c. In between, the strongest absorption falls back to 1.5 per μm, at 3.97 eV.", "Up to 11 eV, the mean ε₂, smoothed by 0.1 eV, has peaks of 9.2 at 6.6 eV and 4.3 at 9.8 eV.", "Spin–orbit coupling, which is left out, narrows the least direct gap by 0.14 eV, and may move the onsets by as much."]}, "run_times": {"this_property": ["HSE06 single point with band energies (8 atoms, 72 k-points, bands at 2 k-points): 44 s on 16 vCPUs (Intel Xeon).", "r²SCAN+rVV10 single point with independent-particle optics (8 atoms, 98 k-points, 104 bands, k·p interpolation between the k-points): 63 s on 4 vCPUs (Intel Xeon).", "r²SCAN+rVV10 single point with independent-particle optics (8 atoms, 98 k-points, 1 k-point for the optics, 35 empty bands): 38 s on 4 vCPUs (Intel Xeon).", "Together these used 18 vCPU-minutes."]}}